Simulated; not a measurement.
{"material": "amorphous SiO₂/largely crystalline HfO₂ with an oxide layer of 75% Be and 25% Sr", "family": "dipole layers between amorphous silica and largely crystalline hafnia", "design": {"dopant": "Be", "codopant": "Sr", "share": 25}, "added_cations_1e14_per_cm2": {"Be": 5.44, "Sr": 1.81}, "method": "Learned potentials made this structure. NEP89 quenched the two films, and PET-MAD relaxed them, and then, with every mass set to 25 u, melted the middle of the stack at 5000 K, held it at 3200 K for 4.5 ps, cooled it to 1400 K in 9 ps and then to 100 K, and relaxed it. r²SCAN at 500 eV (PAW, Γ point, dipole correction) then relaxed it for up to 12 steps, towards 0.12 eV/Å. Atoms tagged 0 stayed where the potentials put them, and those tagged 2 moved as one body. The undoped stacks' and crystalline oxides' values were calculated beforehand in the DFT code, with the same PAW files. A threshold shift is the vacuum step of a blank, which is the same stack with a layer of HfO₂, less this stack's.", "check_against_measurements": "This method missed its check: for six elements, differences between mean shifts were 0.32 V off, where 0.25 was allowed and predicting no change gives 0.44. That supports a large change's direction, and not its size. The other quantities are unchecked. No measured shift was compared for Be. Measured with Sr alone, in other stacks: the most negative of five caps of unknown dose (Kirsch et al., Applied Physics Letters, 2008), whose shifts were 0.25 to 0.6 V in size (Sivasubramani et al., VLSI Symposium 2007).", "limits": "There is no silicon channel, gate metal or fixed charge, and the layer was put at the interface by hand. The potentials have no explicit long-range electrostatics. PET-MAD's energies favour large dipoles more than r²SCAN's do, so it probably exaggerates differences between layers. The slab's free faces can set its gap. The melt's height is fixed by an assumed volume for each oxide, which the added thickness mostly repeats.", "note": "This is one small glass. Its step scatters from glass to glass by 0.6 to 1.2 V, depending on the layer, so only the mean of many is a prediction. A state's shares are as the DFT code divides it among the atoms, and another division would give other shares.", "zero_of_the_shifts": "The blank only adds HfO₂ to HfO₂, which should shift nothing, yet its vacuum step lies 0.26 ± 0.05 V from that of the stack with no layer, for an unknown cause. So the zero of these shifts is unsure by about that much, and those from the blank were mostly more negative than the measured ones.", "threshold_shift_of_all_cells_V": {"mean": -0.321, "standard_error": 0.072, "cells": 128, "mean_from_the_stack_with_no_layer": -0.056}, "r2SCAN": {"vacuum_step_hafnia_less_silica_eV": -1.264, "slab_gap_eV": 4.291, "highest_filled_state_shares": {"O": 0.95, "Si": 0.0, "Hf": 0.05, "Be": 0.0, "Sr": 0.0}, "lowest_empty_state_shares": {"O": 0.39, "Si": 0.0, "Hf": 0.61, "Be": 0.0, "Sr": 0.0}, "threshold_shift_V": 0.298, "largest_force_left_eV_per_angstrom": 0.057, "dopants": {"Be": {"effective_coordination_number": 3.47, "oxygen_bond_angstrom": 1.615, "share_of_its_oxygens_on_Si": 0.6, "share_of_its_oxygens_on_Hf": 0.4}, "Sr": {"effective_coordination_number": 5.69, "oxygen_bond_angstrom": 2.617, "share_of_its_oxygens_on_Si": 0.33, "share_of_its_oxygens_on_Hf": 0.75}}, "Si_O_Si_bridges": 42, "oxygens_on_one_Si": 13, "O_O_bonds": 0}, "HSE06_on_that_structure": {"vacuum_step_hafnia_less_silica_eV": -1.352, "slab_gap_eV": 5.341}, "structure_from_the_learned_potentials": {"cell_angstrom": [10.5, 10.5, 28.0], "elements": "O Si Si Si O O O Si O O O O O O O Si O O Si Si O O Si O O Si O O Si O Si O Si O Si O O O Si O O O O O Si Si O O O Si O O O O Si O O Si O O O O O Si O Si O Si Si Si O O O O Hf O O O Hf Hf O Hf O Hf Hf O O Hf O O O O Hf O O O O Hf Hf O O O Hf O O Hf O O O O Hf O Hf Hf O O Hf Hf Hf O O O O O O O O O Hf O O Hf Hf Hf Hf O O O O Hf O O O O O Be Be O Be O Be O Sr Sr O Be Be O O O", "tags": "0001010110010101001110110111000101111000000100001001010101111010110001011212121111122222121211121222222211212221121212112122121111212212112221111111111111111111", "positions_angstrom": [[7.743, 0.365, 5.655], [9.655, 6.299, 8.274], [7.18, 1.645, 6.53], [8.722, 6.359, 11.378], [1.966, 5.513, 5.857], [2.679, 3.792, 9.846], [10.245, 7.582, 7.488], [2.537, 9.617, 10.415], [9.642, 0.466, 10.449], [6.762, 8.245, 5.46], [7.498, 1.3, 8.108], [7.813, 1.767, 11.859], [8.402, 5.485, 7.623], [2.117, 6.37, 12.897], [0.429, 5.288, 8.195], [8.089, 7.283, 14.366], [3.124, 0.401, 6.881], [3.268, 7.054, 7.619], [0.968, 5.836, 15.195], [1.338, 4.12, 10.688], [7.124, 6.382, 10.85], [9.973, 4.476, 5.903], [5.548, 6.55, 11.165], [1.196, 5.729, 10.616], [5.882, 6.712, 7.448], [10.218, 4.214, 12.956], [8.153, 6.505, 12.999], [7.212, 10.15, 10.238], [1.796, 0.036, 7.751], [5.55, 1.588, 6.33], [4.544, 6.226, 8.206], [10.182, 7.528, 12.0], [3.195, 3.532, 8.298], [9.29, 6.657, 9.806], [0.386, 8.793, 15.051], [0.656, 9.662, 13.712], [9.556, 2.889, 13.535], [1.057, 1.199, 8.646], [6.973, 10.341, 8.657], [4.412, 6.795, 5.321], [4.245, 4.676, 7.823], [9.366, 8.758, 5.469], [4.045, 2.17, 8.406], [4.874, 5.315, 11.969], [7.913, 9.271, 6.049], [8.308, 4.665, 6.226], [7.144, 5.593, 5.422], [2.264, 9.379, 8.797], [1.635, 0.46, 10.999], [2.872, 6.86, 6.041], [5.365, 10.351, 8.299], [4.728, 6.6, 9.758], [7.734, 9.245, 7.698], [1.98, 8.268, 11.08], [6.051, 6.814, 5.836], [0.314, 2.87, 10.39], [7.751, 3.126, 6.2], [8.25, 0.369, 11.298], [4.497, 6.36, 14.489], [4.394, 8.807, 14.575], [10.358, 5.308, 14.17], [1.903, 3.441, 7.286], [9.432, 4.873, 11.706], [0.908, 4.65, 6.763], [1.323, 3.857, 12.392], [1.249, 6.981, 11.673], [0.64, 10.018, 6.78], [0.274, 8.526, 6.289], [4.538, 0.976, 7.448], [0.486, 1.276, 10.124], [1.712, 7.989, 5.651], [6.796, 8.288, 14.21], [6.05, 7.198, 19.07], [2.225, 5.676, 20.858], [10.197, 2.35, 18.418], [10.198, 2.181, 20.651], [5.718, 0.047, 12.948], [2.226, 9.177, 20.861], [5.004, 2.109, 18.559], [4.938, 5.472, 18.582], [1.04, 4.067, 18.97], [10.107, 5.697, 18.607], [8.757, 1.646, 17.226], [3.692, 9.176, 22.258], [6.356, 0.433, 21.156], [7.471, 2.184, 20.859], [4.943, 5.682, 20.674], [6.356, 7.431, 21.157], [9.408, 8.286, 14.478], [4.986, 0.43, 22.631], [3.275, 0.954, 15.365], [7.802, 3.933, 22.675], [10.136, 9.011, 18.478], [6.13, 3.87, 19.043], [2.249, 4.81, 15.184], [7.468, 9.182, 20.861], [1.32, 7.434, 15.224], [3.691, 2.175, 22.258], [8.948, 2.181, 22.239], [10.241, 7.431, 22.606], [7.8, 0.434, 22.674], [10.197, 5.68, 20.651], [3.69, 5.676, 22.256], [4.943, 9.181, 20.675], [0.82, 7.473, 18.96], [3.584, 4.979, 13.398], [2.543, 7.425, 22.674], [8.3, 9.285, 17.514], [2.544, 3.926, 22.674], [4.987, 7.427, 22.631], [1.112, 0.426, 21.139], [6.716, 10.498, 15.159], [3.887, 7.678, 16.212], [1.112, 3.926, 21.136], [6.383, 0.624, 18.916], [2.543, 0.426, 22.679], [5.282, 1.579, 14.459], [8.948, 5.68, 22.239], [2.169, 4.222, 17.232], [1.171, 2.404, 16.976], [10.242, 3.928, 22.607], [9.055, 4.053, 18.242], [10.239, 0.431, 22.607], [4.987, 3.93, 22.632], [6.023, 5.755, 16.977], [4.944, 2.183, 20.675], [8.837, 7.183, 18.564], [0.366, 9.56, 16.472], [2.277, 0.409, 16.987], [3.284, 6.094, 17.452], [2.226, 2.175, 20.86], [7.156, 7.409, 17.447], [1.111, 7.427, 21.136], [8.947, 9.18, 22.239], [7.243, 0.441, 17.116], [7.47, 5.681, 20.859], [0.483, 5.522, 16.738], [3.409, 1.003, 18.401], [7.802, 7.43, 22.673], [6.356, 3.932, 21.157], [10.197, 9.181, 20.651], [8.448, 9.81, 12.583], [0.526, 0.372, 18.81], [5.774, 1.964, 16.617], [4.012, 2.983, 13.681], [9.823, 8.934, 12.924], [5.817, 9.146, 15.221], [3.982, 9.974, 10.932], [4.998, 7.67, 13.676], [2.864, 9.037, 17.061], [8.047, 2.476, 13.174], [8.09, 6.497, 15.758], [1.875, 1.404, 13.397], [7.539, 3.949, 16.224], [6.907, 2.676, 14.2], [5.023, 9.555, 11.924], [7.043, 9.875, 13.57], [5.227, 7.906, 12.095], [5.684, 8.605, 16.704], [3.777, 3.719, 18.169]]}, "structure_after_r2SCAN": {"cell_angstrom": [10.5, 10.5, 28.0], "elements": "O Si Si Si O O O Si O O O O O O O Si O O Si Si O O Si O O Si O O Si O Si O Si O Si O O O Si O O O O O Si Si O O O Si O O O O Si O O Si O O O O O Si O Si O Si Si Si O O O O Hf O O O Hf Hf O Hf O Hf Hf O O Hf O O O O Hf O O O O Hf Hf O O O Hf O O Hf O O O O Hf O Hf Hf O O Hf Hf Hf O O O O O O O O O Hf O O Hf Hf Hf Hf O O O O Hf O O O O O Be Be O Be O Be O Sr Sr O Be Be O O O", "tags": "0001010110010101001110110111000101111000000100001001010101111010110001011212121111122222121211121222222211212221121212112122121111212212112221111111111111111111", "positions_angstrom": [[7.743, 0.365, 5.655], [9.655, 6.299, 8.274], [7.18, 1.645, 6.53], [8.74, 6.259, 11.352], [1.966, 5.513, 5.857], [2.679, 3.759, 9.84], [10.245, 7.582, 7.488], [2.518, 9.574, 10.417], [9.65, 0.407, 10.42], [6.762, 8.245, 5.46], [7.498, 1.3, 8.108], [7.814, 1.66, 11.858], [8.402, 5.485, 7.623], [2.191, 6.272, 12.826], [0.429, 5.288, 8.195], [8.131, 7.117, 14.339], [3.124, 0.401, 6.881], [3.268, 7.054, 7.619], [1.007, 5.668, 15.107], [1.326, 4.066, 10.659], [7.148, 6.309, 10.82], [9.973, 4.476, 5.903], [5.574, 6.461, 11.13], [1.179, 5.669, 10.594], [5.882, 6.712, 7.448], [10.22, 4.092, 12.886], [8.184, 6.348, 12.972], [7.216, 10.095, 10.221], [1.796, 0.036, 7.751], [5.55, 1.588, 6.33], [4.544, 6.226, 8.206], [10.198, 7.409, 12.009], [3.195, 3.532, 8.298], [9.307, 6.638, 9.804], [0.423, 8.633, 14.971], [0.668, 9.521, 13.643], [9.583, 2.759, 13.472], [1.057, 1.199, 8.646], [6.973, 10.341, 8.657], [4.412, 6.795, 5.321], [4.245, 4.676, 7.823], [9.366, 8.758, 5.469], [4.045, 2.17, 8.406], [4.927, 5.186, 11.887], [7.913, 9.271, 6.049], [8.308, 4.665, 6.226], [7.144, 5.593, 5.422], [2.264, 9.379, 8.797], [1.635, 0.43, 10.998], [2.872, 6.86, 6.041], [5.365, 10.351, 8.299], [4.727, 6.592, 9.751], [7.734, 9.245, 7.698], [1.929, 8.227, 11.055], [6.051, 6.814, 5.836], [0.289, 2.833, 10.352], [7.751, 3.126, 6.2], [8.268, 0.279, 11.276], [4.56, 6.192, 14.414], [4.503, 8.625, 14.615], [10.377, 5.184, 14.086], [1.903, 3.441, 7.286], [9.431, 4.753, 11.637], [0.908, 4.65, 6.763], [1.33, 3.763, 12.346], [1.271, 6.905, 11.655], [0.64, 10.018, 6.78], [0.274, 8.526, 6.289], [4.538, 0.976, 7.448], [0.484, 1.239, 10.12], [1.712, 7.989, 5.651], [6.834, 8.105, 14.16], [6.156, 6.952, 18.982], [2.332, 5.432, 20.74], [10.31, 2.09, 18.276], [10.305, 1.937, 20.534], [5.748, -0.104, 12.895], [2.333, 8.933, 20.743], [5.077, 1.866, 18.451], [4.965, 5.254, 18.482], [1.164, 3.826, 18.844], [10.21, 5.452, 18.5], [8.835, 1.388, 17.15], [3.798, 8.931, 22.14], [6.463, 0.188, 21.038], [7.578, 1.94, 20.741], [5.05, 5.438, 20.556], [6.463, 7.186, 21.039], [9.405, 8.172, 14.47], [5.093, 0.185, 22.513], [3.386, 0.741, 15.293], [7.909, 3.688, 22.557], [10.277, 8.777, 18.395], [6.215, 3.678, 18.874], [2.289, 4.644, 15.061], [7.575, 8.938, 20.744], [1.301, 7.26, 15.13], [3.798, 1.931, 22.14], [9.055, 1.937, 22.121], [10.347, 7.187, 22.488], [7.907, 0.19, 22.556], [10.304, 5.436, 20.533], [3.797, 5.432, 22.138], [5.05, 8.937, 20.557], [0.934, 7.224, 18.853], [3.635, 4.844, 13.308], [2.65, 7.181, 22.557], [8.451, 9.085, 17.47], [2.65, 3.682, 22.556], [5.094, 7.183, 22.514], [1.218, 0.182, 21.021], [6.85, 10.35, 15.033], [4.163, 7.403, 16.225], [1.218, 3.682, 21.019], [6.471, 0.398, 18.825], [2.65, 0.181, 22.561], [5.331, 1.418, 14.387], [9.055, 5.436, 22.121], [2.246, 3.986, 17.085], [1.259, 2.151, 16.828], [10.349, 3.683, 22.489], [9.168, 3.806, 18.142], [10.346, 0.186, 22.489], [5.094, 3.685, 22.515], [5.864, 5.826, 16.806], [5.051, 1.938, 20.558], [8.946, 6.942, 18.482], [0.494, 9.393, 16.395], [2.407, 0.111, 16.902], [3.283, 5.864, 17.431], [2.333, 1.93, 20.743], [7.276, 7.279, 17.404], [1.218, 7.183, 21.019], [9.054, 8.936, 22.121], [7.312, 0.184, 17.024], [7.577, 5.437, 20.742], [0.537, 5.296, 16.632], [3.487, 0.768, 18.332], [7.908, 7.186, 22.555], [6.463, 3.687, 21.039], [10.303, 8.936, 20.534], [8.475, 9.683, 12.524], [0.673, 0.138, 18.733], [5.856, 1.718, 16.535], [4.046, 2.841, 13.638], [9.835, 8.807, 12.876], [5.927, 9.019, 15.176], [3.97, 9.877, 10.942], [5.093, 7.531, 13.66], [3.039, 8.764, 16.99], [8.062, 2.378, 13.157], [8.126, 6.308, 15.724], [1.871, 1.319, 13.431], [7.501, 3.758, 16.262], [6.928, 2.586, 14.178], [5.023, 9.422, 11.898], [7.093, 9.739, 13.496], [5.252, 7.793, 12.08], [5.902, 8.595, 16.695], [3.926, 3.473, 17.877]]}, "run_times": ["melt and quench of 2 cells with the learned potential PET-MAD, 64 runs (160 atoms): 2,404 to 5,234 s each on 4 vCPUs (AMD EPYC, Intel Xeon).", "r²SCAN relaxation, 128 runs (160 atoms): 104 to 851 s each on 16 vCPUs (AMD EPYC, Intel Xeon).", "HSE06 single point, 4 runs (160 atoms): 372 to 573 s each on 16 vCPUs (AMD EPYC, Intel Xeon)."]}